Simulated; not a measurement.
{"formula": "CaInPuCl6", "space_group": "P-31c", "property": "orbital make-up of the electronic states", "method": {"name": "r²SCAN+U (U = 1 eV on Pu), with Löwdin's projections of the states", "program": "dft", "known_error": "We haven't tested it with a U on an f shell, and without a U another choice of orbitals often changes a share by 10 to 60% of itself, and typically moves a centre by 0.1 eV, or by 0.3 for an early metal's d and 0.7 for a metal's p."}, "notes": ["The DFT code projects the states on free atoms' orbitals, made orthogonal by Löwdin's method, and our own script averages over energy, so counts and shares are approximate.", "A shell's centre is the mean energy of the middle 80% of its filled states, over all its element's atoms, and its marks are the means around their 10% and 90% points. Its count includes its share of the bonds, so a formally empty shell has one too.", "Energies are from the valence-band top, and states are counted down to −12 eV, or −17 for In 5s, In 5p, Pu 6d and Cl 3p. A shell may have gaps between its marks, so its centre is a mean and needn't be a level. Weight in a distant band can pull a mark far out, and the centre too.", "The U lowers the filled states of the shell that it acts on and raises the empty ones, so these figures depend on its size.", "In reality the 5f states of Pu are much changed by spin–orbit coupling and by correlation, which are left out, so their figures are only a rough guide.", "The shares of the highest filled and the lowest empty state are means over any states that are degenerate with them. Those within 0.3 eV can differ, since a flatter band nearby can outweigh that state.", "The rest of the states lies in shells that aren't named, such as most elements' outer s, or in no orbital, as between the atoms. Most metals' empty p shells aren't projected on, so their neighbours' counts and shares take in part of that weight.", "The empty d shell of Ca is projected on for the shares, and not for the counts.", "The d shells of Ca and Pu are wide enough to take in part of the neighbours' states, so their weight in the filled states can be too high.", "These states are calculated without spin–orbit coupling, which would split In 5p.", "The remaining notes are on the crystal's structure and ground state.", "With spin–orbit coupling a gap in r²SCAN+U is usually too narrow, so it needn't be nearer the real one than the gap without.", "r²SCAN+U can choose the wrong magnetic order, or give one to a crystal that really has none."], "caution": "The crystal's structure or ground state is in some doubt; see the notes after the results.", "values": {"filled_shells": {"In 5s": {"electrons_per_atom": 2.0, "centre_eV": -1.99, "lower_mark_eV": -4.3, "upper_mark_eV": -0.5}, "In 5p": {"electrons_per_atom": 0.6, "centre_eV": null, "lower_mark_eV": null, "upper_mark_eV": -2.4}, "Pu 6d": {"electrons_per_atom": 1.8, "centre_eV": null, "lower_mark_eV": null, "upper_mark_eV": -2.5}, "Pu 5f": {"electrons_per_atom": 5.2, "centre_eV": -0.57, "lower_mark_eV": -2.3, "upper_mark_eV": 0.0}, "Cl 3p": {"electrons_per_atom": 5.5, "centre_eV": -2.77, "lower_mark_eV": -3.7, "upper_mark_eV": -2.0}}, "shares_within_0.3_eV_of_the_valence_band_top_percent": {"Pu 5f": 87, "Cl 3p": 9, "In 5s": 3, "the rest": 1}, "shares_within_0.3_eV_of_the_conduction_band_bottom_percent": {"Pu 5f": 92, "Cl 3p": 5, "the rest": 1}, "shares_of_the_highest_filled_state_percent": {"Pu 5f": 89, "Cl 3p": 5, "In 5s": 5, "the rest": 1}, "shares_of_the_lowest_empty_state_percent": {"Pu 5f": 93, "Cl 3p": 4, "Ca 3d": 1, "the rest": 1}, "other_spins_edge_below_the_valence_band_top_eV": 0.28, "other_spins_edge_above_the_conduction_band_bottom_eV": 1.65, "top_and_bottom_have_opposite_spins": false}, "structure": {"cell": {"a": 7.205, "c": 13.233}, "sites": [["Ca", "2c", "1/3", "2/3", 0.25], ["In", "2b", 0, 0, 0], ["Pu", "2d", "2/3", "1/3", 0.25], ["Cl", "12i", 0.0001, 0.3682, 0.6358]], "relaxed_in": "r²SCAN+U (U = 1 eV on Pu)", "starting_structure": "a calculated one from the Alexandria database"}, "ground_state": {"method": "r²SCAN+U", "program": "dft", "energy_above_hull_meV_per_atom": 32, "magnetic_order": "ferromagnetic", "kind_of_order_is_decided_in_this_method": false}, "notes_on_the_results": {"notes": ["Part of In 5p lies far down, among the s bands, which pull its lower mark down to −14.8 eV, and can pull its centre too, which comes out at −5.07 eV, so neither is given as a value.", "Part of Pu 6d lies far down, among the s bands, which pull its lower mark down to −14.9 eV, and can pull its centre too, which comes out at −5.80 eV, so neither is given as a value.", "The remaining notes are on the crystal's structure and ground state.", "The ground state's moments on plutonium are the spins alone, without the orbital moments that spin–orbit coupling brings. The real moments on plutonium, and their order, may be quite different, or they may vanish.", "The magnetic order is undecided, since the lowest states are too close to rank with confidence. The spins lie 7.2 Å or more apart and hardly couple, so they would be paramagnetic at all but the lowest temperatures.", "An order of the f orbitals strains the crystal by up to 0.3% and shifts atoms by up to 0.02 Å, which is averaged out in the structure that is given.", "The electrons with a U may settle in several states, and this is the lowest that a search found in this cell."]}, "run_times": {"this_property": ["r²SCAN+U single point with density of states, 2 runs (18 atoms, 48 k-points, 405-point k-mesh for the density of states, spin-polarised): 3.0 to 3.1 min each on 16 vCPUs (Intel Xeon).", "Of these, the runs added for the analysis of the shells (methods run: r²SCAN+U) used 49 vCPU-minutes.", "Of these, the runs added for the analysis of the band edges (methods run: r²SCAN+U) used 49 vCPU-minutes.", "A calculation may also rest on runs that weren't added for it."]}}